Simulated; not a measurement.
{"formula": "Cd4TeSe3", "space_group": "P-43m", "property": "point defect", "of": {"defect": "interstitial H"}, "method": {"name": "DD-RSH-CAM supercell at one k-point, with the atoms relaxed from where r²SCAN+rVV10 left them after a search in PBEsol, and corrected for its size, with r²SCAN+rVV10's changes of energy in a larger supercell of 96 atoms", "program": "VASP 6.6.1, with our DFT code for the band gap and the permittivities, and pydefect 0.10.1 for the correction", "known_error": "Hydrogen's levels were 0.13 eV from measured ones on average in eight semiconductors; those tests had no larger supercell and no relaxation in the hybrid."}, "notes": ["Charges from +1 to −1 were calculated, in a supercell of 48 atoms whose images lie 10.7 Å apart. There, at one mean-value k-point, away from Γ, VASP relaxed 15 defect structures with PBEsol, and then, with r²SCAN+rVV10, the best at each charge that the defect held. A relaxation stops, often at its first step in the second functional, once it is predicted to gain under 4 meV more in the first or 8 meV in the second, and that gain is counted. One that runs out of steps may have up to 50 meV left. The size correction (after Kumagai and Oba) uses a static permittivity of 10.2.", "Only its likeliest places were calculated, so a lower one may have been missed. Only the nearest neighbours are listed, so longer bonds may be left out.", "The remaining notes are on the crystal's structure and ground state.", "Without spin–orbit coupling, a narrow gap in r²SCAN+rVV10 of a compound of Sb, Te, Hg or Tl can be too wide as well as too narrow.", "With spin–orbit coupling a gap in r²SCAN+rVV10 is usually too narrow, so it needn't be nearer the real one than the gap without."], "caution": "Some of these results are doubtful; see the notes after them.", "structure": {"cell": {"a": 6.206}, "sites": [["Cd", "4e", 0.2589, 0.2589, 0.2589], ["Te", "1a", 0, 0, 0], ["Se", "3c", 0, 0.5, 0.5]], "relaxed_in": "r²SCAN+rVV10", "starting_structure": "an ordered model of a disordered alloy, made by putting other elements into a structure from the Materials Project or the Crystallography Open Database and relaxing it with the learned potential PET-OMat"}, "values": {"host_band_gap_eV": 1.84, "stable_charges": [1, -1], "transition_levels": [{"charges": "+1/-1", "above_valence_band_eV": 1.68, "below_conduction_band_eV": 0.16}]}, "ground_state": {"method": "r²SCAN+rVV10", "program": "our DFT code", "energy_above_hull_meV_per_atom": 11, "magnetic_order": "none"}, "notes_on_the_results": {"notes": ["VASP then relaxed the perfect cell and three of the defect's structures in DD-RSH-CAM, on the same lattice but without dispersion forces. The perfect cell's atoms hardly moved. The valence-band top is the perfect cell's highest level, moved by r²SCAN's step from its k-point to the true top, and the gap of 1.8 eV is DD-RSH-CAM's by our DFT code. These values leave out spin–orbit coupling, which narrows the ground state's gap by 0.16 eV. DD-RSH-CAM's share of exact exchange falls from 100% at short range to 15% at long range, which is the inverse of the crystal's electronic permittivity, and is half way between at 0.4 Å.", "With r²SCAN+rVV10, VASP also relaxed the states that are stable or nearly so in a larger supercell, of 96 atoms whose images lie 15.2 Å apart, and corrected them likewise. That changed their energies by −0.01 eV at +1, −0.08 eV at 0 and −0.02 eV at −1. DD-RSH-CAM wasn't run in that cell, and its energies at those charges are given the same changes.", "As the Fermi level rises through the gap, the defect's charge goes from +1 to −1. (+1/−1) lies 1.68 eV above the valence-band top and 0.16 eV below the conduction-band bottom. It takes more than one electron at once (negative U), and there the charge 0 lies 0.15 eV higher by a hydrogen-like estimate.", "Counting from the valence-band top, the study from r²SCAN+rVV10's energies, in HSE06's gap of 1.4 eV, has (+1/−1) at 1.25 eV. That puts (+1/−1) 0.15 eV below HSE06's conduction-band bottom.", "At a charge of +1, it has 1 Se at 1.47 Å, and one Cd atom has moved 0.8 Å away from it. At a charge of −1, it has 3 Cd at 2.12 to 2.16 Å.", "The defect's own relaxation in DD-RSH-CAM gained 0.01 eV at +1, 0.00 eV at 0 and 0.01 eV at −1.", "From H₂ gas at 1000 K and 1 bar, whatever else that would form, H⁺ costs 0.35 eV with the Fermi level at the valence-band top.", "Another form of this crystal is 3 meV per atom lower, so this one may be unstable to a distortion that this supercell can't hold."]}, "run_times": {"this_property": ["Our DFT code, r²SCAN DFPT permittivity and Born charges with their ground state (8 atoms, 5×5×5 k-mesh, 7×7×7 k-mesh for the density and further k-points of its own for the field's response): 64 s on 16 vCPUs (AMD EPYC).", "Our DFT code, RPA@r²SCAN dielectric matrix at one q-point with its ground state (8 atoms, 4 k-points, 997 empty bands, 150 eV screening cutoff): 13 s on 16 vCPUs (AMD EPYC).", "Our DFT code, DD-RSH-CAM single point (8 atoms, 54 k-points): 17 s on 16 vCPUs (AMD EPYC).", "Our DFT code, DD-RSH-CAM's screened stand-in single point with band energies (8 atoms, 54 k-points, bands at 1 k-point): 37 s on 16 vCPUs (Intel Xeon).", "Our DFT code, r²SCAN single point, 2 runs (8 atoms): 8 s (54 k-points) and 12 s (256 k-points) on 4 vCPUs (AMD EPYC).", "Our DFT code, r²SCAN single point with band energies, 3 runs (8 atoms, 5×5×5 k-mesh): from 9 s (bands at 2 k-points) to 17 s (bands at 36 k-points) on 4 vCPUs (AMD EPYC), summing to 36 s.", "Our DFT code, HSE06 single point with band energies (8 atoms, 54 k-points, bands at 1 k-point): 26 s on 16 vCPUs (AMD EPYC).", "Our DFT code, r²SCAN DFPT Γ-point phonons, permittivity and Born charges with their ground state (8 atoms, 5×5×5 k-mesh, 7×7×7 k-mesh for the density and further k-points of its own for the field's response): 76 s on 16 vCPUs (AMD EPYC).", "pydefect, finite-size charge corrections, 20 runs: 2 to 5 s each on 4 vCPUs, summing to 48 s.", "Its runs, timed or not, include those on the perfect crystal, and the semilocal search for the defect's structures."]}}